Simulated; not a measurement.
{"formula": "LiAlAs2O7", "space_group": "C2", "property": "infrared spectrum", "method": {"name": "r²SCAN, from the harmonic vibrations at Γ and the Born charges", "program": "dft", "known_error": "In our tests of r²SCAN on 200 measured infrared and Raman lines of 41 crystals, half of the frequencies were within 1.6% and nine in ten within 7%, soft ones worst, but no intensity was compared with a measurement."}, "notes": ["By symmetry, the optical modes are 14A + 16B, seen in both Raman and infrared spectra.", "Only a few kinds of bond are examined in naming a mode's motion, so it may also stretch others.", "The lines are at their harmonic, transverse frequencies. Stability away from Γ wasn't calculated. Intensities are areas, averaged over directions and for a mole of the formula as it's written. A relative one has the largest as 100. Brackets give the direction of the field that is absorbed. Only the main shares of the kinetic energy are given.", "The remaining notes are on the crystal's structure and ground state.", "The gap in r²SCAN is typically 20 to 30% too narrow, by our tests."], "structure": {"cell": {"a": 6.595, "b": 8.008, "c": 4.642, "beta": 104.28}, "sites": [["Li", "2a", 0, 0, 0], ["Al", "2a", 0, 0.3749, 0], ["As", "4c", 0.2142, 0.7175, 0.406], ["O", "2b", 0, 0.8115, 0.5], ["O", "4c", 0.1056, 0.1972, 0.2706], ["O", "4c", 0.1487, 0.5302, 0.2641], ["O", "4c", 0.2459, 0.3583, 0.8418]], "relaxed_in": "r²SCAN", "starting_structure": "a calculated one from the Materials Project"}, "values": {"infrared_active_lines": 30, "strongest_line_cm-1": 847, "its_intensity_km_per_mol": 1046, "total_intensity_km_per_mol": 7404, "highest_polar_longitudinal_frequency_cm-1": 1042, "lines": [{"frequency_cm-1": 80, "symmetry": "B (⊥ b)", "relative_intensity": 7, "raman_active": true, "kinetic_energy": "O 53%, Li 41%"}, {"frequency_cm-1": 138, "symmetry": "A (∥ b)", "relative_intensity": 0, "raman_active": true, "kinetic_energy": "O 83%, As 16%"}, {"frequency_cm-1": 159, "symmetry": "B (⊥ b)", "relative_intensity": 2, "raman_active": true, "kinetic_energy": "O 44%, As 39%, Li 15%"}, {"frequency_cm-1": 215, "symmetry": "B (⊥ b)", "relative_intensity": 18, "raman_active": true, "kinetic_energy": "O 71%, Li 22%"}, {"frequency_cm-1": 217, "symmetry": "A (∥ b)", "relative_intensity": 1, "raman_active": true, "kinetic_energy": "O 57%, As 42%"}, {"frequency_cm-1": 247, "symmetry": "B (⊥ b)", "relative_intensity": 39, "raman_active": true, "kinetic_energy": "O 61%, As 30%"}, {"frequency_cm-1": 253, "symmetry": "A (∥ b)", "relative_intensity": 7, "raman_active": true, "kinetic_energy": "O 46%, As 44%"}, {"frequency_cm-1": 267, "symmetry": "B (⊥ b)", "relative_intensity": 17, "raman_active": true, "kinetic_energy": "O 65%"}, {"frequency_cm-1": 292, "symmetry": "B (⊥ b)", "relative_intensity": 16, "raman_active": true, "kinetic_energy": "O 53%, Li 32%"}, {"frequency_cm-1": 314, "symmetry": "B (⊥ b)", "relative_intensity": 42, "raman_active": true, "kinetic_energy": "O 57%, Al 26%"}, {"frequency_cm-1": 330, "symmetry": "A (∥ b)", "relative_intensity": 7, "raman_active": true, "kinetic_energy": "O 69%, As 25%"}, {"frequency_cm-1": 355, "symmetry": "B (⊥ b)", "relative_intensity": 37, "raman_active": true, "kinetic_energy": "O 57%, Al 36%"}, {"frequency_cm-1": 362, "symmetry": "A (∥ b)", "relative_intensity": 3, "raman_active": true, "kinetic_energy": "O 71%"}, {"frequency_cm-1": 383, "symmetry": "A (∥ b)", "relative_intensity": 3, "raman_active": true, "kinetic_energy": "O 68%, As 27%"}, {"frequency_cm-1": 414, "symmetry": "B (⊥ b)", "relative_intensity": 10, "raman_active": true, "kinetic_energy": "Li 47%, O 30%, Al 15%"}, {"frequency_cm-1": 417, "symmetry": "A (∥ b)", "relative_intensity": 11, "raman_active": true, "kinetic_energy": "O 66%, Al 26%"}, {"frequency_cm-1": 439, "symmetry": "A (∥ b)", "relative_intensity": 30, "raman_active": true, "kinetic_energy": "Li 65%, O 29%"}, {"frequency_cm-1": 457, "symmetry": "B (⊥ b)", "relative_intensity": 10, "raman_active": true, "kinetic_energy": "O 89%"}, {"frequency_cm-1": 483, "symmetry": "B (⊥ b)", "relative_intensity": 31, "raman_active": true, "kinetic_energy": "Al 69%, As 16%"}, {"frequency_cm-1": 489, "symmetry": "A (∥ b)", "relative_intensity": 0, "raman_active": true, "kinetic_energy": "O 66%, Al 23%"}, {"frequency_cm-1": 518, "symmetry": "A (∥ b)", "relative_intensity": 43, "raman_active": true, "kinetic_energy": "O 72%, Al 23%"}, {"frequency_cm-1": 519, "symmetry": "B (⊥ b)", "relative_intensity": 53, "raman_active": true, "kinetic_energy": "O 78%"}, {"frequency_cm-1": 566, "symmetry": "A (∥ b)", "relative_intensity": 13, "raman_active": true, "kinetic_energy": "O 74%, As 24%"}, {"frequency_cm-1": 791, "symmetry": "B (⊥ b)", "relative_intensity": 75, "raman_active": true, "kinetic_energy": "O 91%", "motion": "stretches As–O"}, {"frequency_cm-1": 836, "symmetry": "A (∥ b)", "relative_intensity": 49, "raman_active": true, "kinetic_energy": "O 83%, As 16%", "motion": "stretches As–O"}, {"frequency_cm-1": 847, "symmetry": "B (⊥ b)", "relative_intensity": 100, "raman_active": true, "kinetic_energy": "O 79%, As 21%", "motion": "stretches As–O"}, {"frequency_cm-1": 878, "symmetry": "B (⊥ b)", "relative_intensity": 1, "raman_active": true, "kinetic_energy": "O 93%", "motion": "stretches As–O"}, {"frequency_cm-1": 886, "symmetry": "A (∥ b)", "relative_intensity": 2, "raman_active": true, "kinetic_energy": "O 87%", "motion": "stretches As–O"}, {"frequency_cm-1": 955, "symmetry": "B (⊥ b)", "relative_intensity": 22, "raman_active": true, "kinetic_energy": "O 90%", "motion": "stretches As–O"}, {"frequency_cm-1": 972, "symmetry": "A (∥ b)", "relative_intensity": 58, "raman_active": true, "kinetic_energy": "O 92%", "motion": "stretches As–O"}]}, "ground_state": {"method": "r²SCAN", "program": "dft", "energy_above_hull_meV_per_atom": 0, "magnetic_order": "none"}, "notes_on_the_results": {"notes": ["The Born charges, as means over directions and each element's atoms, are 1.19 for Li, 3.46 for Al, 3.73 for As and −1.73 for O. A line's dipole needn't follow from the mean Born charges, since their principal values run from −3.22 to −1.01 for O."]}, "run_times": {"this_property": ["r²SCAN DFPT Γ-point phonons, permittivity and Born charges with their ground state (11 atoms, 80 k-points, further k-points of its own for the field's response): 16 s on 16 vCPUs (AMD EPYC)."]}}